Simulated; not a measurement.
{"property": "formation energy and charge levels of a defect in a 2D semiconductor or insulator", "host": "monolayer MoS₂ (2H)", "formula": "MoS2", "defect": "N on a site of S beside N on a site of S in the same plane of atoms", "symbol": "N_S–N_S", "series": ["Atoms on a site of S, beside another of the same in the same plane of atoms, in monolayer MoS₂, with what is put in changing", "Monolayers with N on the site of an anion beside N on the site of an anion in the same plane of atoms, with the host changing"], "method": "Plane-wave PAW DFT in our DFT code, on a free-standing monolayer that repeats only in its plane, with no symmetry and no vibrations. r²SCAN+rVV10 made 73 rough relaxations in a cell of 48 sites at one k-point, from different sites, remade bonds, random moves and net spins, and from the lowest neutral shapes among 120 relaxations in the learned potential PET-MAD and in another. r²SCAN+rVV10 relaxed the lowest few at each charge in the main cell of 108 sites at Γ, and HSE06, which has no dispersion here, relaxed the lowest few of those, and each charge's shape at the next. r²SCAN+rVV10 also tried HSE06's lowest. rev-vdW-DF2 relaxed only r²SCAN+rVV10's lowest, or failing that HSE06's. Each of these three functionals has its own lattice, which is held. Forces were brought under 0.025 eV/Å. The charges from −2 to +2 were tried. The screened hybrid is a single point on HSE06's structure. It is r²SCAN with a share of exact exchange that follows the sheet's calculated screening, from 6% at short range to 100% at long range. Spin–orbit coupling is only in the values that name it, which are single points with any moment along the normal. Each listed charge's lowest state in the main cell was tested by our DFT code's search for lower electronic states. A charged cell is corrected to a lone defect by our own form of the dielectric-slab correction (after Komsa and others, Phys. Rev. X 4, 031044), with r²SCAN+rVV10's static polarisabilities and the far atoms' potentials.", "lab_check_and_known_error": "This kind missed its lab check for levels, sites and ionisation energies, and passed it for the type of doping. The levels were measured by tunnelling in Mo and W dichalcogenides on substrates, while these sheets are free, and are themselves uncertain by 0.1 to 0.35 eV. With spin–orbit shifts added, HSE06's one-electron levels missed 21 measured depths by 0.30 eV on average (14% of the gap, against a mark of 10%), mostly by being shallower, and ordered 87% of clearly different pairs rightly. Its charge transition levels missed 12 by 0.29 eV (15%), the screened hybrid's by 0.27 (14%), and both ordered only 55% rightly. HSE06 had the measured type of doping in 24 of 26 cases, and the site, shape or spin in 10 of 14, some of them measured on thicker crystals, and two hosts' ionisation energies missed by 3% on average. Before doubtful measurements were set aside those were 25 of 29, 10 of 15 and, for three hosts, 6%. No formation energy was checked against a measurement. In r²SCAN+rVV10, and mostly in Mo and W dichalcogenides, a cell about twice as large moved formation energies and levels by 0.02 eV on average (under 1% of the mean energy or gap), though a shallow carrier's can move by 0.2. In that functional VASP repeated 49 formation energies to 0.02 eV on average (0.7% of their mean size), and 99 levels to under 0.01 eV (0.3% of the gap). In 59 cases from across this kind, a search with three times the starts found an HSE06 state that was over 0.1 eV lower (4% of a typical gap) at 10 of 195 charges, by up to 0.85 eV, though at none in a Mo or W dichalcogenide.", "definitions": "A defect counts as named while its guests stay near their sites and no other atom leaves its own by most of a bond. Other defects of the same atoms, such as swaps, weren't searched in full. Charge transition levels are thermodynamic, between the lowest shapes and spins found at each charge, and include the weakly screened energy of charging a sheet in vacuum. Of the band gaps, only the screened hybrid's and G₀W₀'s have that energy too, so a level just beyond another method's edge (a negative depth) can be inside a free sheet's gap. The screened hybrid's depths can be a few tenths of an eV too large, as its gap is mostly wider than G₀W₀'s and lacks spin–orbit coupling. A substrate or a dielectric would narrow the gap, and make donors and acceptors shallower. A carrier spreads over the cell if its mean weight on the outer half of the atoms is over 60% of that on all. A charge that is only such a carrier isn't counted, and a method that doesn't hold a charge has no value for its levels. A defect that is positive at mid-gap acts as a donor, and one that is negative as an acceptor, while a neutral one may still be a deep trap. There two charges are given where a level lies within 0.1 eV, and a neutral defect's spread carrier counts as given up. The screening length is 2π times the in-plane polarisability. One-electron levels are Kohn–Sham eigenvalues above that method's valence band, aligned by the far atoms with no charge correction. They're among the ten bands on either side of the last filled one, less those that spread over the cell. Without spin or spin–orbit coupling each holds two electrons. HSE06's solid reservoirs have r²SCAN+rVV10's cells, which are scaled to its own minimum unless they hold layers, chains or molecules. In a limit that is rich in one of the host's elements, the monolayer sets the other's, and no further compound is considered. A method in which the monolayer is unstable against its elements has no such limits. Heights count from the bent sheet, and nearest atoms are in Å from the defect's middle, with z along the normal. Moments are Hirshfeld's. A small v is a vacancy.", "notes": ["In HSE06 the level to the charge +2 lies well inside the valence band, and isn't listed.", "In HSE06 the charge -2 is stable over less than 0.15 eV, which is within the method's error."], "host_values": {"lattice_constants_Å": {"HSE06": [3.15], "r²SCAN+rVV10": [3.172], "rev-vdW-DF2": [3.17]}, "bonds_in_HSE06_Å": {"Mo–S": [2.39]}, "band_gap_eV": {"HSE06": 2.22, "screened hybrid": 2.75, "r²SCAN+rVV10": 1.77, "rev-vdW-DF2": 1.73, "r²SCAN+rVV10 with spin–orbit coupling": 1.73, "G₀W₀ from r²SCAN, on HSE06's structure": 2.49}, "valence_band_from_the_vacuum_eV": {"HSE06": -6.38, "screened hybrid": -6.66, "r²SCAN+rVV10": -6.16, "rev-vdW-DF2": -6.16, "r²SCAN+rVV10 with spin–orbit coupling": -6.12}, "static_screening_length_in_r²SCAN+rVV10_Å": 42.2, "formation_energy_eV_per_formula_unit": {"HSE06": -2.92, "r²SCAN+rVV10": -2.78, "rev-vdW-DF2": -2.68}}, "formation_energy_when_neutral_eV": {"from N₂ gas and α-S": {"HSE06": 4.39, "r²SCAN+rVV10": 3.58, "rev-vdW-DF2": 3.4}, "on the two limits": "They are lower bounds, since a guest's own compounds with the host's elements may form first, which can raise them by several eV.", "Mo-rich, with N from N₂ gas": {"HSE06": 1.47, "r²SCAN+rVV10": 0.81, "rev-vdW-DF2": 0.72}, "S-rich, with N from N₂ gas": {"HSE06": 4.39, "r²SCAN+rVV10": 3.58, "rev-vdW-DF2": 3.4}}, "energy_to_part_it_into_its_two_neutral_defects_eV": {"HSE06": 0.15, "r²SCAN+rVV10": 0.2, "rev-vdW-DF2": 0.26}, "charge_with_the_Fermi_level_at_mid_gap": {"HSE06": "0 or -1", "screened hybrid": "0 or -1", "r²SCAN+rVV10": "0", "rev-vdW-DF2": "0"}, "charges_stable_within_the_gap": {"HSE06": [0, -1, -2], "screened hybrid": [1, 0, -1, -2]}, "charge_transition_levels": [{"transition": "(+1/0)", "from_the_vacuum_eV": {"HSE06": -6.44, "screened hybrid": -6.43, "r²SCAN+rVV10": -6.37, "rev-vdW-DF2": -6.4, "r²SCAN+rVV10 with spin–orbit coupling": -6.37}, "above_the_valence_band_eV": {"HSE06": -0.06, "screened hybrid": 0.23, "r²SCAN+rVV10": -0.21, "rev-vdW-DF2": -0.24, "r²SCAN+rVV10 with spin–orbit coupling": -0.24}, "below_the_conduction_band_eV": {"HSE06": 2.29, "screened hybrid": 2.52, "r²SCAN+rVV10": 1.98, "rev-vdW-DF2": 1.96, "r²SCAN+rVV10 with spin–orbit coupling": 1.97}}, {"transition": "(0/-1)", "from_the_vacuum_eV": {"HSE06": -5.2, "screened hybrid": -5.2, "r²SCAN+rVV10": -5.14, "rev-vdW-DF2": -5.14, "r²SCAN+rVV10 with spin–orbit coupling": -5.13}, "above_the_valence_band_eV": {"HSE06": 1.17, "screened hybrid": 1.46, "r²SCAN+rVV10": 1.02, "rev-vdW-DF2": 1.02, "r²SCAN+rVV10 with spin–orbit coupling": 0.99}, "below_the_conduction_band_eV": {"HSE06": 1.05, "screened hybrid": 1.29, "r²SCAN+rVV10": 0.74, "rev-vdW-DF2": 0.71, "r²SCAN+rVV10 with spin–orbit coupling": 0.74}}, {"transition": "(-1/-2)", "from_the_vacuum_eV": {"HSE06": -4.17, "screened hybrid": -4.17, "r²SCAN+rVV10": -4.15, "rev-vdW-DF2": -4.19, "r²SCAN+rVV10 with spin–orbit coupling": -4.15}, "above_the_valence_band_eV": {"HSE06": 2.21, "screened hybrid": 2.49, "r²SCAN+rVV10": 2.01, "rev-vdW-DF2": 1.97, "r²SCAN+rVV10 with spin–orbit coupling": 1.98}, "below_the_conduction_band_eV": {"HSE06": 0.01, "screened hybrid": 0.26, "r²SCAN+rVV10": -0.24, "rev-vdW-DF2": -0.25, "r²SCAN+rVV10 with spin–orbit coupling": -0.25}}], "agreement_of_the_methods": "HSE06, r²SCAN+rVV10 and rev-vdW-DF2 agree on the sign of the formation energy from the elements, and span 0.99 eV, or 23% of the largest. HSE06, screened hybrid, r²SCAN+rVV10 and rev-vdW-DF2 agree on its charge at mid-gap, though a level lies close to there. From the vacuum, the 4 functionals' (+1/0) levels span 0.07 eV, or 3% of HSE06's gap. From the vacuum, the 4 functionals' (0/-1) levels span 0.06 eV, or 3% of HSE06's gap. From the vacuum, the 4 functionals' (-1/-2) levels span 0.04 eV, or 2% of HSE06's gap.", "states": [{"charge": 1, "method": "HSE06", "net_spin_μB": 1, "structure": "One N lies 0.67 Å inwards from a site of S, with 3 Mo at 1.98 Å. One N lies 0.67 Å inwards from a site of S, with 3 Mo at 1.98 Å. The two sites are 3.15 Å apart, in one plane of atoms. The N and the other N are 3.07 Å apart.", "largest_moments_μB": ["N 0.22", "N 0.22", "Mo -0.12", "Mo 0.08", "Mo 0.08", "Mo 0.08", "Mo 0.06"], "Bader_charges_e": ["N -1.11", "N -1.11"], "one_electron_levels_in_the_gap_eV": {"HSE06": ["0.77: up, empty, 48% on Mo, 34% on S, 18% on N", "0.52: down, empty, 44% on Mo, 31% on S, 26% on N", "1.06: down, empty, 42% on Mo, 36% on S, 22% on N"], "r²SCAN+rVV10 with spin–orbit coupling": ["0.15: empty", "0.46: empty", "0.63: empty"]}, "charge_correction_eV": 0.73, "nearest_atoms": ["N 0.77 -1.33 0.78", "N -0.77 1.33 0.78", "Mo 0.79 -3.09 -0.10", "Mo -2.29 2.23 -0.10", "Mo 0.73 2.24 -0.14", "Mo 2.30 -0.49 -0.14", "Mo -0.71 -0.41 -0.16", "S 0.79 -1.38 -1.82", "S -0.79 1.37 -1.82", "S 2.27 1.31 1.45", "S -2.29 -1.32 1.45", "S -3.87 1.35 1.49", "S -0.77 -4.03 1.49", "S 3.87 -1.36 1.47", "S 0.76 4.03 1.47", "S -2.33 4.04 1.48", "S 2.34 -4.04 1.48"]}, {"charge": 0, "method": "HSE06", "net_spin_μB": 0, "structure": "One N lies 0.63 Å inwards and 0.05 Å sideways from a site of S, with 3 Mo at 1.96, 1.98 and 2.00 Å. One N lies 0.63 Å inwards and 0.05 Å sideways from a site of S, with 3 Mo at 1.96, 1.98 and 2.00 Å. The two sites are 3.15 Å apart, in one plane of atoms. The N and the other N are 3.05 Å apart.", "Bader_charges_e": ["N -1.15", "N -1.15"], "one_electron_levels_in_the_gap_eV": {"HSE06": ["0.08: filled, 50% on Mo, 31% on S, 19% on N", "1.03: empty, 45% on Mo, 34% on S, 21% on N"], "r²SCAN+rVV10 with spin–orbit coupling": ["0.06 (×2): filled", "0.66 (×2): empty"]}, "nearest_atoms": ["N 0.76 -1.32 0.82", "N -0.76 1.32 0.82", "Mo -0.68 -0.39 -0.13", "Mo 0.80 -3.07 -0.11", "Mo -2.26 2.23 -0.11", "Mo 2.30 -0.49 -0.16", "Mo 0.73 2.24 -0.16", "S 0.80 -1.36 -1.83", "S -0.78 1.38 -1.83", "S 2.26 1.30 1.45", "S -3.84 1.36 1.50", "S -0.75 -4.00 1.50", "S 3.86 -1.34 1.47", "S 0.77 4.02 1.47", "S -2.31 4.04 1.47", "S 2.34 -4.02 1.47", "S -2.29 -1.32 1.45"], "next_states_found": [{"higher_by_eV": {"HSE06": 0.24}, "net_spin_μB": 2, "structure": "One N lies 0.64 Å inwards from a site of S, with 3 Mo at 1.98 (×2) and 2.02 Å. One N lies 0.64 Å inwards from a site of S, with 3 Mo at 1.98, 2.00 and 2.02 Å. The two sites are 3.15 Å apart, in one plane of atoms. The N and the other N are 3.07 Å apart."}]}, {"charge": -1, "method": "HSE06", "net_spin_μB": 1, "structure": "One N lies 0.60 Å inwards and 0.06 Å sideways from a site of S, with 3 Mo at 2.00 Å. One N lies 0.60 Å inwards and 0.06 Å sideways from a site of S, with 3 Mo at 2.00 Å. The two sites are 3.15 Å apart, in one plane of atoms. The N and the other N are 3.03 Å apart.", "largest_moments_μB": ["N 0.17", "N 0.17", "S 0.08", "Mo 0.08", "Mo 0.07", "Mo 0.07", "Mo 0.06"], "Bader_charges_e": ["N -1.16", "N -1.16"], "one_electron_levels_in_the_gap_eV": {"HSE06": ["0.08: up, filled, 56% on Mo, 30% on S, 14% on N", "0.61: up, filled, 47% on Mo, 34% on S, 20% on N", "0.35: down, filled, 44% on Mo, 29% on S, 27% on N", "1.35: down, empty, 42% on Mo, 35% on S, 23% on N"], "r²SCAN+rVV10 with spin–orbit coupling": ["0.12: filled", "0.29: filled", "0.62: filled", "0.92: empty"]}, "charge_correction_eV": 0.78, "nearest_atoms": ["N 0.76 -1.31 0.85", "N -0.76 1.31 0.85", "Mo -0.69 -0.40 -0.17", "Mo 2.29 -0.49 -0.15", "Mo 0.72 2.22 -0.15", "Mo -2.26 2.21 -0.12", "Mo 0.79 -3.07 -0.12", "S -0.78 1.37 -1.83", "S 0.80 -1.36 -1.83", "S 2.25 1.30 1.45", "S -0.74 -4.00 1.49", "S -2.26 -1.31 1.46", "S -3.84 1.36 1.49", "S 3.85 -1.34 1.47", "S 0.77 4.01 1.47", "S -2.31 4.02 1.48", "S 2.33 -4.01 1.48"]}, {"charge": -2, "method": "HSE06", "net_spin_μB": 0, "structure": "One N lies 0.58 Å inwards and 0.06 Å sideways from a site of S, with 3 Mo at 1.98, 2.00 and 2.03 Å. One N lies 0.58 Å inwards and 0.06 Å sideways from a site of S, with 3 Mo at 1.98, 2.00 and 2.03 Å. The two sites are 3.15 Å apart, in one plane of atoms. The N and the other N are 3.05 Å apart.", "Bader_charges_e": ["N -1.18", "N -1.18"], "one_electron_levels_in_the_gap_eV": {"HSE06": ["0.36: filled, 47% on Mo, 29% on S, 24% on N", "0.92: filled, 43% on Mo, 34% on S, 23% on N"], "r²SCAN+rVV10 with spin–orbit coupling": ["0.36 (×2): filled", "0.87 (×2): filled"]}, "charge_correction_eV": 3.1, "nearest_atoms": ["N 0.76 -1.32 0.87", "N -0.76 1.32 0.87", "Mo 0.70 2.21 -0.14", "Mo 2.26 -0.50 -0.14", "Mo 0.78 -3.05 -0.12", "Mo -2.25 2.20 -0.12", "Mo -0.70 -0.41 -0.21", "S 0.79 -1.36 -1.84", "S -0.78 1.37 -1.84", "S -2.23 -1.29 1.46", "S 2.25 1.30 1.45", "S 3.85 -1.34 1.48", "S 0.76 4.00 1.48", "S -3.83 1.36 1.48", "S -0.73 -4.00 1.48", "S -2.32 4.01 1.48", "S 2.31 -4.01 1.48"]}], "run_times": ["r²SCAN+rVV10 single point in our DFT code (48 atoms): 16 s on 4 vCPUs (AMD EPYC).", "r²SCAN+rVV10 rough relaxations of the search, up to eight in turn, in our DFT code, 16 runs (48 atoms): 24 to 626 s each on 4 vCPUs (AMD EPYC, Intel Xeon).", "relaxations with a learned potential, and not DFT (48 atoms): 6 s on one shared H100.", "relaxations with the learned potential PET-MAD, and not DFT (48 atoms): 117 s on 16 vCPUs (AMD EPYC).", "r²SCAN+rVV10 single point in our DFT code, 7 runs (108 atoms): 28 to 68 s each on 16 vCPUs (AMD EPYC).", "r²SCAN+rVV10 relaxation in our DFT code, 7 runs (108 atoms): 36 to 185 s each on 16 vCPUs (AMD EPYC, Intel Xeon).", "HSE06 single point in our DFT code (108 atoms): 13 s on one H200.", "HSE06 relaxation in our DFT code, 6 runs (108 atoms): 16 to 24 s each on one H200.", "HSE06 relaxation in our DFT code (108 atoms): 13 s on one H100.", "HSE06 search for a lower electronic state in our DFT code (108 atoms): 1,982 s on 32 vCPUs (Intel Xeon).", "r²SCAN+rVV10 search for a lower electronic state in our DFT code, 5 runs (108 atoms): 126 to 424 s each on 16 vCPUs (AMD EPYC).", "screened hybrid single point in our DFT code (108 atoms): 24 s on one H200.", "screened hybrid single point with a search for a lower electronic state in our DFT code (108 atoms): 44 s on one H100.", "rev-vdW-DF2 single point in our DFT code (108 atoms): 30 s on 16 vCPUs (AMD EPYC).", "rev-vdW-DF2 relaxation with a search for a lower electronic state in our DFT code, 5 runs (108 atoms): 45 to 99 s each on 16 vCPUs (AMD EPYC, Intel Xeon).", "r²SCAN+rVV10 spin–orbit single point in our DFT code (108 atoms): 11 s on one H200.", "r²SCAN+rVV10 spin–orbit single point with a search for a lower electronic state in our DFT code (108 atoms): 17 s on one H100.", "HSE06 search for a lower electronic state in our DFT code, 4 runs (108 atoms): 36 to 74 s each on one H200.", "screened hybrid single point with a search for a lower electronic state in our DFT code, 4 runs (108 atoms): 40 to 97 s each on one H200.", "r²SCAN+rVV10 spin–orbit single point with a search for a lower electronic state in our DFT code, 4 runs (108 atoms): 19 to 30 s each on one H200."]}